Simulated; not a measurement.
{"series": "Permittivity and gap: a (001) superlattice of rock-salt MgO and another oxide, with 3 and 1 planes of cations in turn, stress-free", "what_changes": "that oxide", "about": "These values are gathered from the members' own records, and the series may have further members that aren't given here. A pair of members is compared in the methods that have both. The methods disagree on it if two put it in opposite orders, each by more than any stated margin, and it's otherwise too close to tell if one is within that margin. Signs are counted likewise. A percentage is null where the mean size is within the margin. Agreement between methods doesn't show that they're right.", "quantities": [{"quantity": "1000 over the static permittivity normal to the layers", "methods_and_checks": ["DFT in VASP at 0 K, in small ordered cells, from structures that the learned potential PET-MAD proposed. Each functional has its own relaxations. Of the checks against measurements that bear on such cells, r²SCAN+rVV10 passed 2 and missed none, as the members' records say. None was of a superlattice. Measured films of about Mg₁₃Be₃O₁₆ have a permittivity of 18 (Lee and others), nearly twice MgO's, which this method misses: r²SCAN+rVV10 gives about 9.6, against MgO's 9.5."], "members": [{"member": "BeO", "note": "By formal charges, its ions' shifts give a polarisation in µC/cm² of 27.7 in r²SCAN+rVV10, 27.4 in PBEsol and 27.6 in the LDA. Its own record lists a doubt.", "r²SCAN+rVV10": 83.4, "PBEsol": 56.4, "LDA": 28.9}, {"member": "CaO", "r²SCAN+rVV10": 68.5, "PBEsol": 67.7, "LDA": 73.1}, {"member": "ZnO", "r²SCAN+rVV10": 87.4, "PBEsol": 80.9, "LDA": 87.0}], "agreement": {"margin": 0.7, "all methods": {"on_each_member's_sign": {"agree": 3, "disagree": 0}, "on_each_pair's_order": {"agree": 2, "disagree": 1}}, "PBEsol against r²SCAN+rVV10": {"on_each_member's_sign": {"agree": 3, "disagree": 0}, "on_each_pair's_order": {"agree": 2, "disagree": 1}, "mean_difference": -11.4, "mean_absolute_difference_as_percent_of_the_mean_size": 14.3, "mean_absolute_difference_in_changes_between_members_as_percent_of_their_mean_size": 138.6}, "LDA against r²SCAN+rVV10": {"on_each_member's_sign": {"agree": 3, "disagree": 0}, "on_each_pair's_order": {"agree": 2, "disagree": 1}, "mean_difference": -16.8, "mean_absolute_difference_as_percent_of_the_mean_size": 24.9, "mean_absolute_difference_in_changes_between_members_as_percent_of_their_mean_size": 312.7}}}, {"quantity": "1000 over the mean static permittivity", "methods_and_checks": ["DFT in VASP at 0 K, in small ordered cells, from structures that the learned potential PET-MAD proposed. Each functional has its own relaxations. Of the checks against measurements that bear on such cells, r²SCAN+rVV10 passed 2 and missed none, as the members' records say. None was of a superlattice. Measured films of about Mg₁₃Be₃O₁₆ have a permittivity of 18 (Lee and others), nearly twice MgO's, which this method misses: r²SCAN+rVV10 gives about 9.6, against MgO's 9.5."], "members": [{"member": "BeO", "note": "By formal charges, its ions' shifts give a polarisation in µC/cm² of 27.7 in r²SCAN+rVV10, 27.4 in PBEsol and 27.6 in the LDA. Its own record lists a doubt.", "r²SCAN+rVV10": 98.7, "PBEsol": 78.7, "LDA": 55.3}, {"member": "CaO", "r²SCAN+rVV10": 62.1, "PBEsol": 60.0, "LDA": 65.5}, {"member": "ZnO", "r²SCAN+rVV10": 85.5, "PBEsol": 77.9, "LDA": 83.8}], "agreement": {"margin": 0.7, "all methods": {"on_each_member's_sign": {"agree": 3, "disagree": 0}, "on_each_pair's_order": {"agree": 1, "disagree": 2}}, "PBEsol against r²SCAN+rVV10": {"on_each_member's_sign": {"agree": 3, "disagree": 0}, "on_each_pair's_order": {"agree": 3, "disagree": 0}, "mean_difference": -9.9, "mean_absolute_difference_as_percent_of_the_mean_size": 12.1, "mean_absolute_difference_in_changes_between_members_as_percent_of_their_mean_size": 48.9}, "LDA against r²SCAN+rVV10": {"on_each_member's_sign": {"agree": 3, "disagree": 0}, "on_each_pair's_order": {"agree": 1, "disagree": 2}, "mean_difference": -13.9, "mean_absolute_difference_as_percent_of_the_mean_size": 19.7, "mean_absolute_difference_in_changes_between_members_as_percent_of_their_mean_size": 127.9}}}, {"quantity": "the permittivity between fields of ±1 MV/cm normal to the layers", "methods_and_checks": ["DFT in VASP at 0 K, in small ordered cells, from structures that the learned potential PET-MAD proposed. Each functional has its own relaxations. For such cells it has no check against measurements."], "members": [{"member": "BeO", "note": "Its own record lists a doubt.", "r²SCAN+rVV10": 12.0, "PBEsol": 17.8, "LDA": 33.9}, {"member": "CaO", "r²SCAN+rVV10": 14.6, "PBEsol": 14.8, "LDA": 13.7}, {"member": "ZnO", "r²SCAN+rVV10": 11.5, "PBEsol": 12.4, "LDA": 11.5}], "agreement": {"margin": 0.4, "all methods": {"on_each_member's_sign": {"agree": 3, "disagree": 0}, "on_each_pair's_order": {"agree": 2, "disagree": 1}}, "PBEsol against r²SCAN+rVV10": {"on_each_member's_sign": {"agree": 3, "disagree": 0}, "on_each_pair's_order": {"agree": 2, "disagree": 1}, "mean_difference": 2.3, "mean_absolute_difference_as_percent_of_the_mean_size": 18.1, "mean_absolute_difference_in_changes_between_members_as_percent_of_their_mean_size": 180.6}, "LDA against r²SCAN+rVV10": {"on_each_member's_sign": {"agree": 3, "disagree": 0}, "on_each_pair's_order": {"agree": 2, "disagree": 1}, "mean_difference": 7.0, "mean_absolute_difference_as_percent_of_the_mean_size": 59.8, "mean_absolute_difference_in_changes_between_members_as_percent_of_their_mean_size": 735.5}}}, {"quantity": "the gap, in eV", "methods_and_checks": ["DFT in VASP at 0 K, in small ordered cells, from structures that the learned potential PET-MAD proposed. Each functional has its own relaxations, but for the hybrids and any G₀W₀, which are on the r²SCAN+rVV10 structures. Of the checks against measurements that bear on such cells, HSE06 passed 1 and missed none, as the members' records say. None was of a superlattice."], "members": [{"member": "BeO", "note": "Its own record lists a doubt.", "r²SCAN+rVV10": 5.39, "PBEsol": 4.47, "LDA": 4.94, "HSE06": 6.35, "dielectric-dependent hybrid": 7.75}, {"member": "CaO", "r²SCAN+rVV10": 4.65, "PBEsol": 3.73, "LDA": 4.03, "HSE06": 5.59, "dielectric-dependent hybrid": 6.71}, {"member": "ZnO", "r²SCAN+rVV10": 3.39, "PBEsol": 2.57, "LDA": 2.83, "HSE06": 4.59, "dielectric-dependent hybrid": 5.59}], "agreement": {"margin": 0.02, "all methods": {"on_each_member's_sign": {"agree": 3, "disagree": 0}, "on_each_pair's_order": {"agree": 3, "disagree": 0}}, "PBEsol against r²SCAN+rVV10": {"on_each_member's_sign": {"agree": 3, "disagree": 0}, "on_each_pair's_order": {"agree": 3, "disagree": 0}, "mean_difference": -0.887, "mean_absolute_difference_as_percent_of_the_mean_size": 19.8, "mean_absolute_difference_in_changes_between_members_as_percent_of_their_mean_size": 5.0}, "LDA against r²SCAN+rVV10": {"on_each_member's_sign": {"agree": 3, "disagree": 0}, "on_each_pair's_order": {"agree": 3, "disagree": 0}, "mean_difference": -0.543, "mean_absolute_difference_as_percent_of_the_mean_size": 12.1, "mean_absolute_difference_in_changes_between_members_as_percent_of_their_mean_size": 8.5}, "HSE06 against r²SCAN+rVV10": {"on_each_member's_sign": {"agree": 3, "disagree": 0}, "on_each_pair's_order": {"agree": 3, "disagree": 0}, "mean_difference": 1.03, "mean_absolute_difference_as_percent_of_the_mean_size": 23.1, "mean_absolute_difference_in_changes_between_members_as_percent_of_their_mean_size": 13.0}, "dielectric-dependent hybrid against r²SCAN+rVV10": {"on_each_member's_sign": {"agree": 3, "disagree": 0}, "on_each_pair's_order": {"agree": 3, "disagree": 0}, "mean_difference": 2.21, "mean_absolute_difference_as_percent_of_the_mean_size": 49.3, "mean_absolute_difference_in_changes_between_members_as_percent_of_their_mean_size": 15.0}}}]}